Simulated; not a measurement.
{"formula": "LaN", "space_group": "Fm-3m", "property": "sound speeds, the Debye temperature, and rough estimates of the thermal conductivity", "method": {"name": "Christoffel's equation for sound, starting from the crystal as relaxed in SCAN", "program": "VASP 6.6.1", "run_in": "SCAN", "by_quantity": ["Debye temperature, longitudinal speed of sound, transverse speed of sound: SCAN, from the elastic constants"], "in_general": "The elastic constants, from strained cells in the ground state's own method, give the speeds and the Debye temperature. Cahill's model gives the conductivity of a glass, and Slack's formula a rough one for the crystal, with no scattering calculated and the anharmonicity guessed from Poisson's ratio. In our test on 51 measured crystals, with r²SCAN's elastic constants, Slack's was typically off by a factor of 2.6, either way. The ground state's own program gives the stresses. Our own scripts fit the elastic constants to them, and apply the published formulas."}, "structure": {"cell": {"a": 5.295}, "sites": [["La", "4a", 0, 0, 0], ["N", "4b", 0.5, 0.5, 0.5]], "relaxed_in": "SCAN", "starting_structure": "a measured one from the Crystallography Open Database"}, "values": {"longitudinal_sound_speed_of_a_polycrystal_in_km/s": 5.78, "shear_sound_speed_of_a_polycrystal_in_km/s": 3.25, "Debye_mean_of_the_sound_speeds_in_km/s": 3.62, "highest_sound_speed_in_any_direction_in_km/s": 5.83, "lowest_sound_speed_in_any_direction_in_km/s": 3.16, "acoustic_impedance_of_a_polycrystal_in_MRayl": 39.6, "Debye_temperature_from_the_elastic_constants_in_K": 407, "least_lattice_thermal_conductivity_at_300_K_by_Cahill's_model_in_W/(m_K)": 0.87, "lattice_thermal_conductivity_at_300_K_by_Slack's_formula_in_W/(m_K)": 35.9}, "notes_on_the_results": {"notes": ["Sound, from the elastic constants by VASP's SCAN: in a polycrystal 5.78 km/s lengthwise and 3.25 in shear, from a bulk modulus of 132 GPa, a shear modulus of 72.4 GPa and a density of 6.84 g/cm³. Its acoustic impedance is 39.6 MRayl.", "The three waves' speeds in km/s are 5.71, 3.32 and 3.32 along a. Over all directions they range from 3.16 to 5.83.", "Debye temperature: 407 K, from a mean speed of 3.62 km/s, which is over the single crystal's directions and weights the slowest waves most.", "Cahill's model gives 0.87 W/(m K) at 300 K for the conductivity that its lattice would have as a glass, which is roughly the least that it could have.", "Slack's formula gives 36 W/(m K) at 300 K, for 2 atoms in the primitive cell and a Grüneisen parameter of 1.59, which is only guessed from Poisson's ratio, 0.27. No scattering of phonons was calculated."]}, "run_times": {"this_calculation": ["The learned potential PET-OMat, finite-difference Hessian to precondition DFT's relaxation, 2 runs (2 atoms): 1 s each on 4 vCPUs (AMD EPYC).", "VASP, SCAN relaxation in a fixed cell for the elastic constants, 2 runs (2 atoms, 22×22×22 k-mesh, 1 step): 3.7 to 4.5 min each on 16 vCPUs (AMD EPYC).", "Together these used 2.2 vCPU-hours."]}}